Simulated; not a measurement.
{"film": "Cu", "face": "Cu(111)", "precursor": "[Cu(Me-amd)]2", "co_reactants": ["N2H4"], "abbreviations": {"HMe-amd": "N,N'-dimethylacetamidine, C4H10N2", "Me-amd": "N,N'-dimethylacetamidinate, C4H9N2"}, "about": "A calculated cycle of thermal atomic layer deposition (ALD), in growth on one face of the film itself, so it says nothing of nucleation on another material. Its values are calculated, and use a measurement only where they say so. The precursor and the process may never have been tried, and volatility wasn't calculated. * marks an adsorbed species, (g) a gas and (s) a solid. Formulas show which atoms are joined, and no multiple bonds.", "caveat": "In rev-vdW-DF2's tests of this slab with Cl, CO and an adatom, a finer k-mesh than the energies' moved an energy of adsorption by up to 0.02 eV (1.4%), a wider cell (where the site was the same) by 0.03 eV (2.2%), and more held layers by 0.04 eV (3.0%), where the percentages are of those energies' mean size.", "series": ["Thermal ALD on Cu(111) with N2H4, in which the metal's precursor changes", "Thermal ALD on Cu(111) from [Cu(Me-amd)]2, in which the co-reactant changes", "Thermal ALD from [Cu(Me-amd)]2 and N2H4, in which the film or its face changes"], "conditions": "[Cu(Me-amd)]2 at 10 Pa for 2 s, then N2H4 at 100 Pa for 10 s, each followed by 5 s in vacuum. Single Cu(Me-amd) units are in equilibrium with larger molecules, which are taken to land as such units with no barrier.", "method": {"slab": "The slab was cut from the crystal at rev-vdW-DF2's lattice (a = 3.608 Å), and is 6.2 Å thick, with its lowest 50% of atoms held.", "dft": "Plane-wave PAW DFT in our DFT code. Each adsorbed fragment and each step was calculated alone on a slab about 11 to 14 Å wide. Learned potentials proposed poses and paths, and rev-vdW-DF2 gave the structures and the adsorbates' harmonic vibrations. r²SCAN+rVV10, optB88-vdW and RPBE are single points on those. optB88-vdW is close kin to rev-vdW-DF2, so their agreement shows little. RPBE has no dispersion, and can leave a molecule unbound on those structures, which acts as a false barrier to its landing, so its kinetics means little for bulky precursors.", "network": "The steps were listed by rule: the loss of each ligand, the scissions of small fragments, chosen transfers of H and of ligands, and the ways to volatile products. A step outside that list may be faster. A metal complex or silane that any of our cycles doses is taken only in the pose in which it lands, even where a step makes it on the face. Some have a form that is lower by 0.2 to about 2 eV, so such a step can be far too slow. A larger ligand breaks down only by the one or two routes that a rough search with the learned potential PET-MAD found easiest, and takes H in one order. That choice matters: for one Ru precursor, adding other cycles' carbon fragments cut the growth 7 to 600 times, and the precursor's own deposition thousands of times.", "rates": "Harmonic transition-state theory, on the adsorbates' own modes less a saddle's lowest, with those under 50 cm⁻¹ raised to that, and ideal gases with their full entropy. There's no tunnelling, and equivalent paths count once. Diffusion and a molecule's landing in its adsorbed state are assumed to have no barrier. An atom joins or leaves a solid, with no barrier, as a bare adatom. On a flat face a lone one usually lies well above the solid, so the last ligand may leave more easily at a real step or island. A metal atom can also do so with one of the face's O, as at a kink, and in a further run with one halogen. Either can give etching, which may or may not be real. Where DFT's layers of a compound film's own elements, or of Al or Zn, gather into islands, atoms also pass straight between those and the solids, which can speed etching as well as growth, though a step's values are a lone adatom's. Other atoms first have to leave theirs.", "simulation": "Our own mean-field rate equations, with 15 sites a nm² and nothing fitted to measurements, ran from the clean face for up to 100 cycles. Residues can go on building up for thousands, so even a growth that isn't marked as still changing may later fall, or stop. By-products never return, one with a metal, Si or B but no C or H leaves no faster than its vapour pressure in that functional allows (where it isn't also a reactant, and the calculated solids and 100 Pa of O2 can make it up; RPBE's is often many powers of ten above the others', and can give false etching), and the face keeps its structure. In a cycle, residues stay on top and block the face, and a solid that their chemical potentials favour is only noted. The precursor was also run by itself, on the steps that all its cycles on this face share, and once more with its metal's carbides, nitrides, oxides and phosphides free to grow and one atomic layer of the film within reach. Any carbon of its own can also become graphite, with no barrier, in a third such run, and in no other. In those three its own O, and its N except on a nitride, are crowded as its other fragments are. No other solid has a surface of its own, so the model can miss the growth of an oxide that ends a real window. The cycles ended sooner only where they repeated exactly, or were very slow to integrate. Any others are marked as still changing if their deposit varied by over 5% plus 0.005 atoms a nm² in the last 30, unless they swing. A swing's mean can depend on the time steps. Bare foreign adatoms that are under 1e-20 a site name no solid, unless the face also holds islands of them, or bare carbon chains.", "crowding": "A fragment's binding weakens as in DFT's layers of it, or of one with the same two or more atoms other than H, and steeply beyond the densest, which a small cell can make too sharp for a large ligand. Any other, and NH3, is raised by the layer's spreading pressure times its van der Waals footprint, and if it's volatile by at most its binding. Any attraction in DFT's layers is left out, unless single atoms gather into islands. A gas with a calculated vapour pressure counts as volatile above 1e-4 Pa, a sharp switch that can itself start or stop the growth. Only this cycle's own layers lend their curves, so another cycle on this face may crowd the same fragment differently. A molecule that may lie on top of the layer takes almost no room, so one that evaporates slowly can pile up past a layer. A metal complex's saddle is raised as its reactants are, and any other by the mean of its two sides. There are no hydrogen bonds between unlike species, so NH3 and H2O are hindered too much. In 5678 of our rev-vdW-DF2 calculations of a fragment or a saddle in a layer of another, made after this rule was chosen, the mean rise was 0.52 eV, and 0.80 eV by this rule, whose mean error was 0.50 eV (77% of the rises' mean size). 40% of those layers were of O, CO, Cl or F, and 75% on pure metals. A full layer can jam, since a step's products need their whole size in it, which can give a false lack of growth. Growth can be very sensitive to those sizes: making one residue 7% smaller cut one cycle's a hundredfold, and giving fragments that differ only in H their own sizes, in place of one, moved some onsets by over 200 K, in several functionals alike. The model also assumes that H crowds only H, that bare metal atoms crowd only each other, that a co-reactant's own O, N, halogen, Si, B, Al or Zn species crowd only each other (but for O beside a halide or oxide precursor), and that all the rest crowd each other. In DFT's layers those groups do crowd each other. The assumption stands in for a real layer's defects and for reactions on top of it, so the groups' amounts can add up to more than a real face holds. One further run has a single group. Where a layer was calculated in two cells, and its lone fragment binds more strongly in the wider one than in the narrower, that gain is left out, as is any smaller repulsion."}, "checks_against_measurements": ["This model missed our pass mark against published processes (70% of each outcome right, and temperatures within 50 K, better than guessing their median and 75% in order). So did an earlier version, whose cases guided its changes. It ran at its own doses, on flat faces, and is fitted to no case, but wasn't built blind to any. Growth counted, self-limited or not, at any temperature that the paper tried, unless one foreign solid stayed favoured. The figures are rev-vdW-DF2's. Its new cases are too few for a pass. Of 6 processes that grew the metal, it grew it in 3, but all of those are just old cases with one more dose. In 6 that grew an oxide or a nitride, it grew no metal, but nothing else either. For 7 precursors, its temperatures of decomposition were a mean 219 K from the published ones (42% of the absolute temperature; +162 K with its sign), or 120 K (23%; +40 K) if their carbon can become graphite, against 85 K for guessing their median. Many of the published ones are only upper bounds, and one is disputed. On the old cases, which are no test of the changes, it grew the metal in 19 of the 24 that did (RPBE in 4, and rev-vdW-DF2 in 2 if every adsorbate crowds every other), and wrongly in 3 of the 11 that didn't. It was off by 78 K (16%; +58 K) in 18 lowest reported temperatures of growth, against 47 K for guessing, and by 267 K (50%; +255 K) in 8 of decomposition, or 126 K (24%; +37 K) with graphite, against 86 K. Temperatures outside 50 to 650 °C count as those ends, and without graphite 9 of the 15 precursors didn't decompose below 650 °C. Most of the processes that grew the metal burn the ligands of Ru, Rh or Ir, and none confirms the model's growth from a chloride, or of a silicide or an aluminide.", "The model also missed our pass mark on published processes for Co, Cu, Ni, Pt, W and four nitrides, with no silicide or aluminide among them. They were listed beforehand, but the model was then changed after runs on closely related cycles, and a few weren't calculated. In rev-vdW-DF2 it grew the metal in 13 of 15 that did (7 if every adsorbate crowds every other, and 4 in RPBE), though two of those were only a Cu precursor's own decomposition. The count stayed at 13 until more of nitrogen's steps were added, which made it 14, but that came after these results had been seen, so the gain is no test. It grew the metal in just 2 of 12 more that had been set aside as poorer tests. It grew a conducting nitride in 2 of 10 that did, and only from 450 °C. Of 28 that gave an oxide, another nitride or nothing, it wrongly grew the conductor in 11 (4 with that crowding), and nothing in 14. With O₂ or O₃ as the only co-reactant, all 12 processes of Co, Cu, Ni and W really gave oxides, but it gave the metal in 7. It was off by a mean 122 K (23% of the absolute temperature; +89 K with its sign) in 11 lowest reported temperatures of growth, most of all on the nitrides, against 79 K for guessing their median. In 11 temperatures of decomposition, many only bounds and none on Cu or Ni, it was off by 264 K (51%; +264 K), or 135 K (26%; +84 K) with graphite, against 66 K. Those figures count as 650 °C the 2 that didn't grow below that, and the 7 that didn't decompose (1 with graphite).", "Against the tabulated enthalpies of 26 whole reactions of 12 precursors (halides, carbonyls and RuO₄), for each molecule of precursor, the mean absolute error was 1.57 eV (47% of the mean size) in rev-vdW-DF2, 1.59 (47%) in r²SCAN+rVV10, 1.94 (57%) in optB88-vdW and 1.76 (52%) in RPBE. Every one was too far uphill in every method, so the methods' spread doesn't show this error. VASP repeated three of them in all but RPBE, and was a further 0.05 to 0.36 eV uphill (2% to 13% of the error). In rev-vdW-DF2, 93 differences between them of over 0.3 eV (5.1 on average) were 15% off, and 95% had the right sign. So rev-vdW-DF2 missed our pass mark (0.5 eV and 15%). For 3 that burn two precursors' ligands, the mean absolute error was 5.53 eV (8.9% of the mean size) in rev-vdW-DF2, 4.46 (7.1%) in r²SCAN+rVV10, 5.67 (9.1%) in optB88-vdW and 4.88 (7.8%) in RPBE. So rev-vdW-DF2 missed our pass mark (the same).", "Against 15 barriers of small molecules on Ru, Rh, Ir and NiAl, derived from measurements (three are those of functionals that match molecular beams, one of them RPBE), the mean absolute error was 0.41 eV (46% of the mean size) in rev-vdW-DF2, 0.50 (55%) in r²SCAN+rVV10, 0.35 (39%) in optB88-vdW and 0.16 (18%) in RPBE. On average rev-vdW-DF2 put the 7 from the gas 0.56 eV (77%) too low, the 5 splittings on the surface 0.29 eV (31%) too low and the 3 recombinations 0.28 eV (22%) too high. In rev-vdW-DF2, 29 differences between them of over 0.2 eV (0.87 on average) were 58% off, and 86% had the right sign. So rev-vdW-DF2 missed our pass mark (0.2 eV and 25%, with differences under 50% off and 85% right in sign). RPBE met it. Trends between faces are barely tested. No measured case had a halogen, a precursor or a large ligand, or was on Mo or a silicide.", "Against 9 binding energies of H, O and small molecules on Ru, Rh and Ir, derived from measurements, the mean absolute error was 0.33 eV (29% of the mean size) in rev-vdW-DF2, 0.49 (43%) in r²SCAN+rVV10, 0.33 (29%) in optB88-vdW and 0.29 (25%) in RPBE. In rev-vdW-DF2, all of them were too strong. RPBE's error is mostly that of NH₃ and two alkanes, which it binds too weakly or not at all. In rev-vdW-DF2, 7 differences between them of over 0.2 eV (0.61 on average) were 25% off, and 100% had the right sign. So rev-vdW-DF2 missed our pass mark (0.2 eV and 25%, with differences under 50% off and 85% right in sign). Trends between faces are barely tested. No measured case had a halogen, a precursor or a large ligand, or was on Mo or a compound."], "this_network": {"fragments": 54, "steps": {"with a saddle": 90, "with an estimated top": 1}, "layers": 12}, "how_steps_are_given": "Each functional's list is the reaction energy and the barrier (electronic, in eV), and log10 of the rate constant per second at 200, 300 and 400 °C. All are for the bare face, and count from reactants that lie apart, so crowding changes them. A rate is the constant times each reactant's coverage, and a landing's is for one site at its dose's pressure. The bonds and the prefactor are rev-vdW-DF2's, and the prefactor goes with the electronic barrier at 300 °C. The lists of fastest steps rank only scissions, chosen transfers and desorption, and not additions or most other reverse steps, which may be faster.", "cycle": {"simulation": "rev-vdW-DF2's at 125 °C", "outcome": "unlimited growth, with solid Cu3N (which is unstable to its elements at 300 °C, and so stands for an impure film) favoured", "its last cycle's balance for each Cu atom, to two figures, without traces but with side reactions, which an endless supply of gas can make huge": "0.5 [Cu(Me-amd)]2(g) + 0.37 N2H4(g) → Cu(s) + 0.4 HMe-amd(g) + 0.6 CH3NC(CH3)NCH2(g) + 0.057 NHNH(g) + 0.53 NH3(g)", "route": "One closed route along that cycle's net flows, for one unit of Cu. Others run beside it, so its net reaction needn't be the balance. On balance this route takes up no N2H4.", "net": {"reaction": "1/2 [Cu(Me-amd)]2(g) → Cu(s) + 1/2 HMe-amd(g) + 1/2 CH3NC(CH3)NCH2(g)", "electronic energy, and free energy at 200, 300 and 400 °C with each gas at 1 bar, in eV": {"rev-vdW-DF2": [0.1, -0.41, -0.51, -0.61], "r²SCAN+rVV10": [0.01, -0.5, -0.6, -0.7], "optB88-vdW": [0.14, -0.37, -0.47, -0.57], "RPBE": [0.04, -0.48, -0.57, -0.67]}, "agreement": "The functionals agree on the sign at 300 °C, where they differ by up to 0.13 eV, or 24% of its mean size.", "by_other_methods": {"about": "Enthalpy at 298 K, partly from measurement. The gases and the solid's free atoms are in each method, in Gaussians, with rev-vdW-DF2's vibrations. The atoms condense by their elements' measured enthalpies of sublimation (CRC Handbook, 2000), and a compound forms from its elements in rev-vdW-DF2. It has no spin–orbit coupling, whose lowering of a heavy atom would put deposition further downhill. No rate or simulation uses it. Against the tabulated enthalpies of 12 reductions of gaseous halides and oxides by H₂, the mean absolute error was 0.46 eV (20% of the mean size) in ωB97M-V, 0.55 (23%) in ωB97M(2) and 0.35 (15%) in CCSD(T). So ωB97M-V missed our pass mark (0.5 eV and 15%). On the 26 reactions by which the slabs' methods were checked, the mean absolute error was 0.72 eV (21% of the mean size) in ωB97M-V, 0.85 (25%) in ωB97M(2) and 0.32 (9.4%) in CCSD(T). On the 3 that burn ligands, the mean absolute error was 1.68 eV (2.7% of the mean size) in ωB97M-V, 1.68 (2.7%) in ωB97M(2) and 0.32 (2.1%) in CCSD(T) (on the 1 that gave a value). No scored case had Rh or Ir.", "enthalpy_at_25_°C_eV": {"CCSD(T)": 0.49, "ωB97M-V": 0.08, "ωB97M(2)": 0.44}}}, "doses": [{"dose": "[Cu(Me-amd)]2", "sum": "1/2 [Cu(Me-amd)]2(g) → Cu(s) + 1/2 HMe-amd(g) + 1/2 CH3NC(CH3)NCH2(g)", "steps": [{"step": "[Cu(Me-amd)]2(g) → 2 Cu(Me-amd)*", "times": "1/2", "rev-vdW-DF2": [-1.47, 0.0, 3.7, 3.6, 3.6], "r²SCAN+rVV10": [-2.26, 0.0, 3.7, 3.6, 3.6], "optB88-vdW": [-1.63, 0.0, 3.7, 3.6, 3.6], "RPBE": [0.97, 0.97, -12.7, -10.7, -9.3]}, {"step": "Cu(Me-amd)* → Cu* + Me-amd*", "rev-vdW-DF2": [0.08, 0.15, 11.3, 11.5, 11.7], "r²SCAN+rVV10": [0.14, 0.2, 10.7, 11.0, 11.3], "optB88-vdW": [0.07, 0.13, 11.4, 11.6, 11.8], "RPBE": [-0.04, 0.13, 11.5, 11.7, 11.9], "bonds_at_the_saddle": "Cu–N 2.87 Å", "log10_prefactor": 12.8}, {"step": "Me-amd* → CH3NC(CH3)NCH2* + H*", "times": "1/2", "rev-vdW-DF2": [0.62, 1.21, 1.4, 3.4, 4.8], "r²SCAN+rVV10": [0.46, 1.18, 1.7, 3.6, 5.0], "optB88-vdW": [0.7, 1.29, 0.6, 2.7, 4.2], "RPBE": [0.85, 1.39, -0.5, 1.8, 3.4], "bonds_at_the_saddle": "C–H 1.85 Å", "log10_prefactor": 14.0}, {"step": "Me-amd* + H* → HMe-amd*", "times": "1/2", "rev-vdW-DF2": [-0.02, 0.79, 5.1, 6.5, 7.5], "r²SCAN+rVV10": [0.19, 0.92, 3.7, 5.3, 6.5], "optB88-vdW": [-0.05, 0.83, 4.6, 6.1, 7.2], "RPBE": [-0.26, 0.82, 4.7, 6.2, 7.3], "bonds_at_the_saddle": "N–H 1.51 Å", "log10_prefactor": 13.4}, {"step": "HMe-amd* → HMe-amd(g)", "times": "1/2", "rev-vdW-DF2": [1.0, 1.0, 7.5, 9.1, 10.3], "r²SCAN+rVV10": [1.24, 1.24, 4.8, 7.0, 8.4], "optB88-vdW": [1.09, 1.09, 6.5, 8.3, 9.6], "RPBE": [-0.1, 0.0, 13.0, 13.1, 13.1], "log10_prefactor": 17.9}, {"step": "CH3NC(CH3)NCH2* → CH3NC(CH3)NCH2(g)", "times": "1/2", "rev-vdW-DF2": [1.54, 1.54, 2.7, 5.4, 7.3], "r²SCAN+rVV10": [2.03, 2.03, -2.5, 1.1, 3.6], "optB88-vdW": [1.55, 1.55, 2.6, 5.3, 7.2], "RPBE": [0.09, 0.09, 13.0, 13.1, 13.1], "log10_prefactor": 19.0}, {"step": "Cu* → Cu(s)", "reaction_energy_eV": {"rev-vdW-DF2": -0.81, "r²SCAN+rVV10": -0.97, "optB88-vdW": -0.76, "RPBE": -0.7}}]}]}, "competing_reactions": {"fastest_steps_of_each_reactant_and_ligand": {"Cu(Me-amd)*": [{"step": "Cu(Me-amd)* → Cu* + Me-amd*", "values": "as above"}, {"step": "Cu(Me-amd)* + H* → Cu* + HMe-amd*", "note": "Its top is the highest of several saddles.", "rev-vdW-DF2": [0.05, 0.77, 6.0, 7.3, 8.3], "r²SCAN+rVV10": [0.33, 0.94, 4.1, 5.8, 7.0], "optB88-vdW": [0.02, 0.79, 5.6, 7.1, 8.1], "RPBE": [-0.3, 0.68, 6.8, 8.1, 8.9], "bonds_at_the_saddle": "Cu–N 1.99 Å, N–H 1.57 Å", "log10_prefactor": 14.1}, {"step": "Cu(Me-amd)* → Cu(CH3NC(CH3)NCH2)* + H*", "rev-vdW-DF2": [0.6, 1.01, 4.5, 6.0, 7.2], "r²SCAN+rVV10": [0.45, 1.03, 4.3, 5.9, 7.1], "optB88-vdW": [0.71, 1.06, 3.9, 5.6, 6.8], "RPBE": [0.49, 1.03, 4.2, 5.8, 7.0], "bonds_at_the_saddle": "C–H 1.79 Å", "log10_prefactor": 14.9}, {"step": "Cu(Me-amd)* → Cu(Me-amd)(g)", "rev-vdW-DF2": [3.0, 3.0, -11.6, -6.2, -2.5], "r²SCAN+rVV10": [3.62, 3.62, -18.2, -11.6, -7.1], "optB88-vdW": [3.09, 3.09, -12.6, -7.0, -3.2], "RPBE": [1.47, 1.47, 4.7, 7.2, 9.0], "log10_prefactor": 20.2}], "N2H4*": [{"step": "N2H4* → N2H4(g)", "rev-vdW-DF2": [0.8, 0.8, 8.0, 9.2, 10.1], "r²SCAN+rVV10": [0.99, 0.99, 6.0, 7.6, 8.7], "optB88-vdW": [0.83, 0.83, 7.7, 9.0, 9.9], "RPBE": [0.2, 0.2, 13.0, 13.1, 13.1], "log10_prefactor": 16.3}, {"step": "Me-amd* + N2H4* → HMe-amd* + NH2NH*", "rev-vdW-DF2": [0.04, 0.45, 7.5, 8.1, 8.5], "r²SCAN+rVV10": [0.0, 0.45, 7.5, 8.1, 8.5], "optB88-vdW": [0.07, 0.47, 7.4, 8.0, 8.4], "RPBE": [0.16, 0.83, 3.5, 4.8, 5.7], "bonds_at_the_saddle": "N–H 1.36 Å, N–H 1.24 Å", "log10_prefactor": 12.1}, {"step": "N2H4* → 2 NH2*", "rev-vdW-DF2": [-0.95, 0.82, 5.5, 6.9, 7.8], "r²SCAN+rVV10": [-1.27, 0.75, 6.3, 7.5, 8.3], "optB88-vdW": [-0.95, 0.78, 6.0, 7.2, 8.1], "RPBE": [-0.66, 0.98, 3.9, 5.5, 6.6], "bonds_at_the_saddle": "N–N 2.13 Å", "log10_prefactor": 14.1}], "Me-amd*": [{"step": "Me-amd* + N2H4* → HMe-amd* + NH2NH*", "values": "as above"}, {"step": "Me-amd* → CH3NC(CH3)NCH2* + H*", "values": "as above"}]}, "the_precursor_alone": {"about": "One dose and purge of the precursor on the clean face at 400 °C, in rev-vdW-DF2's simulation.", "gases_given_off_less_taken_up_per_nm2": {"CH3NC(CH3)NCH2(g)": 120000, "[Cu(Me-amd)]2(g)": -120000, "HMe-amd(g)": 120000, "H2(g)": 2400, "CH3CHNCH3(g)": 78, "HCN(g)": 76, "CH3NCCH2(g)": 0.046}, "left_on_each_nm2": {"CN*": 2.0}, "one_of_its_routes": "[Cu(Me-amd)]2(g) → 2 Cu(s) + HMe-amd(g) + CH3NC(CH3)NCH2(g)", "steps": [{"step": "[Cu(Me-amd)]2(g) → 2 Cu(Me-amd)*", "values": "as above"}, {"step": "Cu(Me-amd)* → Cu* + Me-amd*", "times": "2", "values": "as above"}, {"step": "Me-amd* → CH3NC(CH3)NCH2* + H*", "values": "as above"}, {"step": "Me-amd* + H* → HMe-amd*", "values": "as above"}, {"step": "HMe-amd* → HMe-amd(g)", "values": "as above"}, {"step": "CH3NC(CH3)NCH2* → CH3NC(CH3)NCH2(g)", "values": "as above"}, {"step": "Cu* → Cu(s)", "times": "2", "values": "as above"}]}, "by_thermodynamics": {"about": "Each reactant's most favourable overall reaction by itself or with the film, whatever its rate, among the calculated solids and this network's gases, by rev-vdW-DF2's free energy at 300 °C.", "[Cu(Me-amd)]2": {"reaction": "[Cu(Me-amd)]2(g) → 2 Cu(s) + 7/2 C(s) + 2 N2(g) + 9/2 CH4(g)", "electronic energy, and free energy at 200, 300 and 400 °C with each gas at 1 bar, in eV": {"rev-vdW-DF2": [-3.66, -7.67, -8.4, -9.12], "r²SCAN+rVV10": [-4.01, -8.01, -8.75, -9.47], "optB88-vdW": [-3.77, -7.77, -8.5, -9.22], "RPBE": [-4.33, -8.33, -9.06, -9.79]}, "agreement": "The functionals agree on the sign at 300 °C, where they differ by up to 0.66 eV, or 8% of its mean size."}, "N2H4": {"reaction": "N2H4(g) → 2 H2(g) + N2(g)", "electronic energy, and free energy at 200, 300 and 400 °C with each gas at 1 bar, in eV": {"rev-vdW-DF2": [-0.21, -1.88, -2.13, -2.38], "r²SCAN+rVV10": [-0.06, -1.73, -1.98, -2.23], "optB88-vdW": [-0.34, -2.0, -2.25, -2.51], "RPBE": [-0.4, -2.07, -2.32, -2.57]}, "agreement": "The functionals agree on the sign at 300 °C, where they differ by up to 0.34 eV, or 16% of its mean size."}}, "decomposition_in_the_gas": {"method": "Single points in Gaussian bases in our DFT code, on PBE0-D3(BJ) structures, for the single steps that a search with the learned potential OrbMol-v2 found likeliest. Saddles have transition-state theory's rates, and bonds that break without one a ceiling, from rejoining at every collision. The rates are for 10 Pa of the vapour in 100 Pa of N2, and are forward ones alone, so less is lost where the products rejoin. Surfaces, chains and routes of several steps aren't counted, and can be far faster. Against 5 measured rates of silanes' and aluminium alkyls' eliminations at high pressure, the rates were off by a mean factor of 18.1 in ωB97M-V, 19.8 in PBE0-D3(BJ) and 86.0 in r²SCAN-D4. As free-energy barriers, in ωB97M-V, 8 differences between them of over 0.2 eV (0.68 on average) were 29% off, and 100% had the right sign. So ωB97M-V missed our pass mark (tenfold, with differences under 50% off and 85% right in sign). No transition metal's rate was checked, nor the slowing at low pressure. These rates aren't in the simulation.", "[Cu(Me-amd)]2": {"fastest_at_400_°C": "Cu(Me-amd) → CuH + CH3NC(CH3)NCH2", "doubts": ["These are the rates of the route through single Cu(Me-amd) alone, and neither the vapour's rate nor a ceiling on it: at 300 °C it's mostly oligomers, which may decompose far faster by themselves."], "log10 of the calculated channels' forward rate per second at 200, 300 and 400 °C": {"ωB97M-V": [-14.0, -7.5, -3.3], "PBE0-D3(BJ)": [-16.1, -9.0, -4.3], "r²SCAN-D4": [-18.1, -10.8, -6.0], "ωB97M(2)": [-18.1, -10.6, -5.7], "CCSD(T)": [-17.8, -10.3, -5.5]}, "notes_on_the_results": {"doubts": ["The splitting of Cu2(Me-amd)2 isn't counted as decomposition. In ωB97M-V, under 0.1% of the formula units in 10 Pa are single Cu(Me-amd) at 100 °C, and under 0.1% at 400 °C. The total lacks their reactions with each other, and the oligomers' own channels."]}}, "N2H4": {"fastest_at_400_°C": "N2H4 → 2 NH2", "doubts": ["The total lacks N2H4 → NHNH + H2, which has no rate but may be faster."], "log10 of a ceiling on the calculated channels' forward rate per second at 200, 300 and 400 °C": {"ωB97M-V": [-16.7, -11.6, -8.0], "PBE0-D3(BJ)": [-16.1, -11.1, -7.6], "r²SCAN-D4": [-13.5, -9.0, -5.9], "ωB97M(2)": [-16.8, -11.7, -8.1], "CCSD(T)": [-15.6, -10.7, -7.3]}}}}, "simulated_growth": {"about": "Simulated every 25 °C. Growth is the metal's atoms a nm² in the last cycle, and counts from 0.15. It's unlimited, as in chemical vapour deposition, if it's over 30 or if a dose of the precursor by itself still deposits over a quarter as much after 200 to 1,900 s of it, on the shared steps, which lack any traps or routes that this cycle's add. That deposit may then still be changing, by tenfold or more. What one reactant deposits otherwise is named at about that share, and etching is a net loss of the metal. Such rates assume an endless supply of gas. Self-limited growth needn't be saturated, since the cycle may clear the residues that stop a reactant by itself. A window is where growth is self-limited, the metal's share of the deposit is within 9 at.% of the film's, the precursor doesn't go on depositing with its residues, and no foreign solid is named. One is named only if it's favoured at the end of every dose (in unlimited growth, of the precursor's), among the elements and the incomplete set of compounds, nearly all binary, that were calculated. The face also has to hold over one atom a nm² of each of its foreign elements, even if only in whole ligands, so a solid may be favoured within a window too. Of several, the one that gains most for each of its atoms is named, though another may be more stable. All four functionals put every checked deposition from a halide, a carbonyl or RuO4 too far uphill, by about half of its enthalpy's mean size, so a lack of growth, or etching, may be false even where they agree.", "doubt": "As the precursor lands, a ligand already lets go of much of its hold on the metal, so its binding includes that, and its first barriers aren't those of the whole molecule. Whether a search finds such a form is partly chance, and can make similar precursors' binding differ by over 2 eV. The precursor's carbon has no sink in the model's main runs, so any that stays shuts the face, and limits the growth by assumption. A lack of deposition by the precursor alone, or a window's upper end, is therefore no sign that it's stable. In the other limit, if its carbon can also become graphite with no barrier, which may be too easy, the precursor alone first goes on depositing at 125 °C in rev-vdW-DF2. Only bare C atoms and chains become graphite, so any other fragments can jam the face, and delay that by over 100 K. Near or below the simulated amounts of N*, DFT's layers rebuild the face or react, so their saturation is unsure, and a real face may go on reacting.", "rev-vdW-DF2": {"outcomes": {"50 to 100 °C": "no growth of Cu, with solid Cu3N (which is unstable to its elements at 300 °C, and so stands for an impure film) favoured", "125 to 175 °C": "unlimited growth, with solid Cu3N (which is unstable to its elements at 300 °C, and so stands for an impure film) favoured", "200 to 375 °C": "unlimited growth", "400 to 525 °C": "unlimited growth, with solid C favoured", "550 to 650 °C": "unlimited growth"}, "°C": [100, 150, 200, 250, 300, 350, 400], "Cu in a cycle": [0.054, 6.2, 130, 2300, 23000, 120000, 240000], "Cu from the precursor alone, with no sink for its carbon": [0.11, 6.2, 170, 2400, 23000, 120000, 240000], "Cu from the precursor alone, if its residues can form solids, and its carbon graphite, with no barrier": [0.11, 6.2, 170, 2400, 23000, 120000, 240000], "still_changing_in_the_last_cycle": "75 to 200 °C", "earlier_cycles_that_did_grow_where_the_last_doesn't,_if_ten_or_more": {"100 °C": 45}, "C left in broken ligands by its first dose": [0.28, 2.1, 1.2, 0.32, 0.34, 1.1, 2.0], "at_100_°C_where_the_cycles_give_no_growth": {"left_on_each_nm2": {"NH*": 4.8, "CH3NC(CH3)NC*": 2.8, "N*": 0.96, "NH2NH*": 0.056}, "most_limiting_step": "Me-amd* → CH3NC(CH3)NCH2* + H*, in the dose and purge of [Cu(Me-amd)]2. Its barrier on the bare face is 1.21 eV. Made ten times faster both ways, it raises the growth a few cycles later from 0.051 to 0.11, the most of 17 tried that pile up no residue. Over the last 20 of 200 more cycles the mean growth is 0.9 with that haste, and 0.05 without."}}, "r²SCAN+rVV10": {"outcomes": {"50 °C": "no growth of Cu, with solid Cu3N (which is unstable to its elements at 300 °C, and so stands for an impure film) favoured", "75 °C": "unlimited growth, with solid Cu3N (which is unstable to its elements at 300 °C, and so stands for an impure film) favoured", "100 °C": "unlimited growth", "125 °C": "unlimited growth, with solid Cu3N (which is unstable to its elements at 300 °C, and so stands for an impure film) favoured", "150 to 350 °C": "unlimited growth", "375 to 650 °C": "unlimited growth, with solid C favoured"}, "°C": [100, 150, 200, 250, 300, 350, 400], "Cu in a cycle": [1.6, 12, 73, 1800, 33000, 170000, 240000], "Cu from the precursor alone, with no sink for its carbon": [1.7, 37, 81, 1800, 33000, 170000, 240000], "Cu from the precursor alone, if its residues can form solids, and its carbon graphite, with no barrier": [1.7, 37, 81, 1800, 33000, 170000, 240000], "still_changing_in_the_last_cycle": "150 °C", "C left in broken ligands by its first dose": [0.32, 1.7, 4.7, 1.5, 1.5, 2.0, 4.1], "at_50_°C_where_the_cycles_give_no_growth": {"left_on_each_nm2": {"NH2NH*": 6.4, "Me-amd*": 3.4, "NH*": 0.41, "CH3NC(CH3)NC*": 0.081}, "most_limiting_step": "Me-amd* → CH3NC(CH3)NCH2* + H*, in the dose and purge of N2H4. Its barrier on the bare face is 1.18 eV. Made ten times faster both ways, it raises the growth a few cycles later from 0.048 to 0.09, the most of 9 tried that pile up no residue. Over the last 20 of 200 more cycles the mean growth is 0.089 with that haste, and 0.048 without."}}, "optB88-vdW": {"outcomes": {"50 to 75 °C": "no growth of Cu, with solid Cu3N (which is unstable to its elements at 300 °C, and so stands for an impure film) favoured", "100 to 275 °C": "unlimited growth, with solid Cu3N (which is unstable to its elements at 300 °C, and so stands for an impure film) favoured", "300 to 400 °C": "unlimited growth", "425 to 500 °C": "unlimited growth, with solid C favoured", "525 to 650 °C": "unlimited growth"}, "°C": [100, 150, 200, 250, 300, 350, 400], "Cu in a cycle": [0.34, 2.5, 29, 490, 5700, 36000, 170000], "Cu from the precursor alone, with no sink for its carbon": [0.13, 1.8, 30, 490, 5600, 36000, 160000], "Cu from the precursor alone, if its residues can form solids, and its carbon graphite, with no barrier": [0.13, 1.8, 30, 490, 5600, 36000, 160000], "still_changing_in_the_last_cycle": "175 to 225 °C", "C left in broken ligands by its first dose": [0, 0.39, 0.29, 0.1, 0.036, 0.19, 0.43], "at_75_°C_where_the_cycles_give_no_growth": {"left_on_each_nm2": {"NH*": 5.2, "Me-amd*": 3.5, "NH2NH*": 1.5, "NH2N*": 0.37}, "most_limiting_step": "Me-amd* → CH3NC(CH3)NCH2* + H*, in the dose and purge of N2H4. Its barrier on the bare face is 1.29 eV. Made ten times faster both ways, it raises the growth a few cycles later from 0.079 to 0.34, the most of 10 tried that pile up no residue. Over the last 20 of 200 more cycles the mean growth is 0.34 with that haste, and 0.082 without."}}, "RPBE": {"outcomes": {"50 to 400 °C": "no growth of Cu", "425 to 650 °C": "unlimited growth"}, "°C": [100, 150, 200, 250, 300, 350, 400], "Cu in a cycle": [0, 0, 0, 0, 0, 0.012, 0.12], "Cu from the precursor alone, with no sink for its carbon": [0, 0, 0, 0, 0, 0.012, 0.12], "Cu from the precursor alone, if its residues can form solids, and its carbon graphite, with no barrier": [0, 0, 0, 0, 0, 0.012, 0.12], "C left in broken ligands by its first dose": [0, 0, 0, 0, 0, 0, 0], "at_400_°C_where_the_cycles_give_no_growth": {"left_on_each_nm2": {}, "most_limiting_step": "Cu(Me-amd)(g) → Cu(Me-amd)*, in the dose and purge of [Cu(Me-amd)]2. Its barrier on the bare face is 0.00 eV. Made ten times faster both ways, it raises the growth a few cycles later from 0.12 to 0.34, the most of 16 tried that pile up no residue. Over the last 20 of 200 more cycles the mean growth is 0.34 with that haste, and 0.12 without."}}, "rev-vdW-DF2, if every adsorbate crowds every other": {"50 to 175 °C": "no growth of Cu, with solid Cu3N (which is unstable to its elements at 300 °C, and so stands for an impure film) favoured", "200 to 225 °C": "unlimited growth, with solid Cu3N (which is unstable to its elements at 300 °C, and so stands for an impure film) favoured", "250 to 375 °C": "unlimited growth", "400 to 525 °C": "unlimited growth, with solid C favoured", "550 to 650 °C": "unlimited growth"}}, "one_simulated_cycle": {"about": "Cycle 100 of rev-vdW-DF2's simulation at 125 °C, on each nm². Only the largest amounts are given.", "doses": [{"dose": "[Cu(Me-amd)]2", "gases_given_off_less_taken_up": {"CH3NC(CH3)NCH2(g)": 0.18, "[Cu(Me-amd)]2(g)": -0.15, "HMe-amd(g)": 0.068, "NH3(g)": 0.06}, "left_after_its_purge": {"NH*": 3.6, "CH3NC(CH3)NC*": 2.5, "N*": 2.1, "CN*": 0.33, "Me-amd*": 0.055}}, {"dose": "N2H4", "gases_given_off_less_taken_up": {"N2H4(g)": -0.11, "NH3(g)": 0.1, "HMe-amd(g)": 0.053, "NHNH(g)": 0.013, "N2(g)": 0.0097}, "left_after_its_purge": {"NH*": 3.6, "CH3NC(CH3)NC*": 2.5, "N*": 2.1, "CN*": 0.34}}]}, "simulated_window_up_to_400_°C": {"rev-vdW-DF2": "none", "r²SCAN+rVV10": "none", "optB88-vdW": "none", "RPBE": "none", "agreement": "No functional has one.", "rev-vdW-DF2, if every adsorbate crowds every other": "none"}}